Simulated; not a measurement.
{"formula": "Li2LaTbO2Se2", "space_group": "P4mm", "property": "effective masses", "method": {"name": "r²SCAN without spin–orbit coupling or phonons, as the bare bands' conductivity masses, averaged over each edge's carriers at 300 K", "program": "Our DFT code and BoltzTraP2 26.3.1", "known_error": "We have no test with 4f electrons in the core, and in our tests against HSE06 with spin–orbit coupling, r²SCAN's mean masses were 8% off for the electrons of 12 semiconductors and 13% off for the holes of nine, which were mostly too light."}, "notes": ["A carrier's mass is the harmonic mean over directions.", "The distance to the next band is the least at one k-point, among the states within 0.1 eV of the edge.", "Real 4f levels, which are left out, can lie within the gap, and then take the place of a band edge.", "The remaining notes are on the crystal's structure and ground state.", "Tb is calculated as trivalent, with its 4f electrons held in the core, so their moment and levels are left out. Its PAW file is pslibrary's, regenerated with an added f projector that was set by agreement with VASP.", "Tb's filled 4f level can really lie above the anions' bands, and narrow the gap greatly.", "The gap in r²SCAN is usually too narrow, unless a real 4f level lies inside it."], "caution": "Some of these results are doubtful; see the notes after them.", "values": {"electron_mass_mₑ": 1.2, "electron_masses_by_direction_mₑ": {"in the ab plane": 1.5, "along c": 0.83}, "electron_density_of_states_mass_mₑ": 1.7, "effective_density_of_conduction_states_at_300_K_per_cm3": 5.8e+19, "conduction_bottom_at": "M", "distance_to_the_next_conduction_band_eV": 0.44, "hole_mass_mₑ": 0.79, "hole_masses_by_direction_mₑ": {"in the ab plane": 0.63, "along c": 1.6}, "hole_density_of_states_mass_mₑ": 3.0, "effective_density_of_valence_states_at_300_K_per_cm3": 1.3e+20, "valence_top_at": "Γ", "distance_to_the_next_valence_band_eV": 0.0}, "structure": {"cell": {"a": 3.998, "c": 9.015}, "sites": [["Li", "2c", 0.5, 0, 0], ["La", "1a", 0, 0, 0.373], ["Tb", "1b", 0.5, 0.5, 0.6316], ["O", "2c", 0.5, 0, 0.5132], ["Se", "1a", 0, 0, 0.8276], ["Se", "1b", 0.5, 0.5, 0.1755]], "relaxed_in": "r²SCAN", "starting_structure": "a calculated one from the Open Quantum Materials Database"}, "ground_state": {"method": "r²SCAN", "program": "our DFT code", "energy_above_hull_meV_per_atom": 21, "magnetic_order_without_4f_moments": "none"}, "notes_on_the_results": {"notes": ["Two bands meet at the valence top, to within 5 meV.", "HSE06 puts the conduction bottom at Γ, so the electrons' masses may differ from these."]}, "run_times": {"this_property": ["Our DFT code, r²SCAN single point with band energies, 3 runs (8 atoms, 64 k-points): from 11 s (bands at 1 k-point) to 33 s (bands at 190 k-points) on 4 vCPUs, summing to 62 s.", "Our DFT code, r²SCAN single point with band energies, 4 runs (8 atoms, 64 k-points): from 7 s (bands at 251 k-points) to 11 s (bands at 320 k-points) on 16 vCPUs (Intel Xeon), summing to 36 s.", "BoltzTraP2, band interpolation and Boltzmann transport (8 atoms, 4 bands, 705 irreducible k-points): 30 s on 4 vCPUs (AMD EPYC).", "Together these used 16 vCPU-minutes."]}}